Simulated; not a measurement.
{"property": "adsorption energy", "adsorbate": "CoCp2", "adsorbate_name": "bis(cyclopentadienyl)cobalt", "adsorbate_formula": "C10H10Co", "surface": "bare Mo(110)", "series": ["Adsorption of compounds of Co on bare Mo(110), changing the ligands", "Adsorption of the compounds MCp2 on bare Mo(110), changing the central atom M", "Adsorption of CoCp2 on the close-packed faces of bare metals, changing the metal", "Adsorption of CoCp2 on the metals, nitrides and oxides that meet in selective deposition, changing the surface"], "definition": "The energy of the slab with one adsorbate, less those of the relaxed clean slab and the free adsorbate, so that a negative one means binding. It has no zero-point, thermal or spin–orbit term.", "method": "Plane-wave PAW DFT, with a dipole correction and Gaussian smearing of 0.2 eV, extrapolated to none. r²SCAN+rVV10 relaxed the slabs at a cutoff of 570 eV with a Γ-centred 3×3 mesh. rev-vdW-DF2 and vdW-DF2 each relaxed the lowest structure and its references again, with no search of its own (so a looser form may be lower in it) and with the slab scaled to its own lattice, at 510 eV (570 for vdW-DF2). The free adsorbate is in a box, at Γ with 0.01 eV of smearing, relaxed from a conformer that the learned potential OrbMol chose. The DFT code's cutoffs are the middle of a smooth edge, and its single points have its search for lower electronic states. The slab's runs have no spin, and that with the adsorbate was tested for a magnetic state.", "slab": "The slab was cut from the bulk crystal, with 4 atomic layers. The lowest 2 are held at the bulk's places. Its cell has 64 Mo, and one adsorbate on one side, which is 0.89 per nm².", "search": "The learned potential PET-MAD with D3 and another learned potential proposed poses from 240 starts and 48 further moves. DFT took a few steps in 14 trials, and went on to relax 2. The search was for the whole molecule, and didn't look for its reactions, whose products may lie much lower. A further search with PET-MAD, from 80 more starts, let the molecule's ligands slip on its metal, and DFT's trials include its best whole poses. Starts were put in contact, so a barrier may lie between the gas and a structure here.", "known_errors": "Against 16 measured energies of NH₃ and small organic molecules on Cu, Ag, Au and Pt, r²SCAN+rVV10 failed our check. It missed them by 0.22 eV on average (31% of their mean), always binding too strongly, and changes between like cases by 0.22 eV (42%). The other methods' errors in the energies were 11% in rev-vdW-DF2, 34% in vdW-DF2 and 55% in RPBE (4 cases). None of those adsorbates had Co. Against the RPA on its own structures, on Cu, Ru, Mo and TiN, r²SCAN+rVV10 bound molecules more strongly by 0.42 eV on average (44%, in 38 cases), and atoms and radicals by 0.45 eV (12%, in 17). rev-vdW-DF2 did so by 21% and 13%. In 70 random cases, two searches that were at least as thorough as this one differed by over 0.05 eV in five (by up to 1.2 eV, or about 50%), and in a sixth only one of them found a minimum with the molecule whole. So a lower structure is missed in a few per cent or more. In 25 cases, 1.3 to 2 times the area moved the energy by 0.02 eV on average (1%), and 0.19 at most. On ten metallic faces two more held layers moved CO's and O's energies by 0.06 eV on average (2%), and by 0.13 at most.", "notes": ["A ligand has slipped or loosened, so that 5 of the molecule's 10 Co–C bonds are still near a normal length."], "doubts": ["Some of these results are doubtful; see the notes after them."], "adsorption_energy_eV": {"r²SCAN+rVV10": -4.41, "rev-vdW-DF2": -4.32, "vdW-DF2": -2.53}, "agreement": "The 3 functionals agree on the sign. They span 1.88 eV, or 43% of r²SCAN+rVV10's value.", "in_r²SCAN+rVV10": {"geometry": {"about": "A bond here is a distance within 0.4 Å of the sum of two covalent radii, or 0.3 Å with H.", "binding": "Its Co is bonded to 4 Mo of the surface; 4 of its C are each bonded to 1 Mo of the surface; 2 of its C are each bonded to 2 Mo of the surface; 1 of its C is bonded to 3 Mo of the surface. Within the adsorbate 5 Co–C bonds opened.", "bonds_to_the_surface": {"adsorbate Co (which had bonds to 10 C) to surface Mo": {"ang": [2.34, 2.42, 2.64, 2.88], "bond_index_ICOBI": [0.56, 0.5, 0.24, 0.24]}, "adsorbate C (which had bonds to 2 C, 1 H and 1 Co) to surface Mo": {"ang": [2.16, 2.23, 2.26, 2.36, 2.36, 2.38, 2.4, 2.41, 2.53, 2.61, 2.67], "bond_index_ICOBI": [0.56, 0.41, 0.44, 0.3, 0.29, 0.29, 0.24, 0.28, 0.15, 0.19, 0.19]}}, "height_of_its_lowest_Co_over_the_outermost_Mo_ang": 1.75, "its_most_changed_bonds_free_and_adsorbed_ang": {"Co–C": [[2.123, 3.557], [2.054, 3.13], [2.065, 3.041], [2.066, 2.998]], "C–C": [[1.414, 1.516], [1.424, 1.519], [1.424, 1.515], [1.414, 1.469]], "C–H": [[1.078, 1.121], [1.078, 1.118], [1.079, 1.097], [1.08, 1.095]]}, "largest_move_in_the_slab_but_for_H_ang": {"Mo": 0.23}, "shortest_distance_to_its_periodic_images_ang": 2.79}, "parts_of_the_energy_eV": {"straining_the_slab": 0.59, "straining_the_adsorbate": 7.06, "between_its_periodic_images_without_the_slab": -0.01, "joining_the_two_in_those_shapes": -12.05}, "rVV10's_term_within_the_whole_eV": -1.13, "bader_charges_e": {"net_on_the_adsorbate's_atoms": -2.07, "at_its_closest_bonds_before_and_after": {"adsorbate Co (which had bonds to 10 C)": [0.79, 0.05], "adsorbate C (which had bonds to 2 C, 1 H and 1 Co)": [-0.13, -0.27], "surface Mo": [-0.07, 0.17]}}, "dipole_of_the_free_adsorbate_debye": 0.04, "work_function_clean_and_covered_eV": [4.74, 3.68], "d_band_centre_of_the_clean_site_from_the_fermi_level_eV": {"Mo": -0.22}, "moments_muB": {"free_adsorbate": 1.0, "clean_slab": 0.0, "slab_with_the_adsorbate": 0.0, "of_which_on_the_adsorbate_by_hirshfeld": 0.0}, "other_relaxed_structures": [{"binding": "Its Co is bonded to 4 Mo of the surface; 2 of its C are each bonded to 2 Mo of the surface; 2 of its C are each bonded to 1 Mo of the surface; 1 of its C is bonded to 3 Mo of the surface; 2 of its H are each bonded to 1 Mo of the surface. Within the adsorbate 3 Co–C bonds opened.", "closest_bonds": ["adsorbate Co (which had bonds to 10 C) to surface Mo, 2.53 Å", "adsorbate Co (which had bonds to 10 C) to surface Mo, 2.57 Å"], "energy_from_the_same_zero_eV": -3.49}], "structure": {"about": "In Å, from the slab's nearest atom, with z along the outward normal.", "cell_ang": [[10.891, 0.0, 0.0], [-3.63, 10.268, 0.0], [0.0, 0.0, 28.0]], "adsorbate": ["Co 0.11 3.66 1.73", "C -1.52 6.82 1.74", "C -0.02 6.77 1.99", "C 0.23 5.49 2.69", "C -1.04 4.83 2.92", "C -2.11 5.60 2.30", "H -2.08 7.76 1.99", "H 0.47 7.64 2.45", "H 1.06 5.43 3.38", "H -1.26 4.22 3.79", "H -3.11 5.61 2.71", "C 1.74 2.34 2.43", "C 0.61 2.61 3.27", "C -0.46 1.81 2.76", "C 0.10 0.63 2.06", "C 1.55 0.99 1.77", "H 2.74 2.69 2.70", "H 0.63 3.17 4.20", "H -1.44 1.76 3.22", "H -0.09 -0.32 2.56", "H 2.31 0.24 2.10"], "nearest_atoms_of_the_slab": ["Mo 0.00 0.00 0.00", "Mo -2.72 7.74 -0.08", "Mo 2.79 0.02 -0.05", "Mo 0.05 7.71 -0.04", "Mo -1.81 5.07 0.12", "Mo -0.98 2.49 0.03", "Mo 1.85 2.59 0.06", "Mo 1.00 5.24 0.14", "Mo -4.49 5.14 -0.04", "Mo 4.57 2.59 -0.06", "Mo 2.79 7.72 -0.07", "Mo -2.72 -0.01 -0.07", "Mo 5.44 0.01 -0.06", "Mo 3.66 5.18 -0.06", "Mo -1.76 -2.58 -0.07", "Mo 0.03 3.86 -2.12"]}}, "as_the_other_functionals_relaxed_it": {"rev-vdW-DF2": {"lattice_longer_by_percent": 0.1, "bond_from_its_Co_to_Mo_ang": 2.35}, "vdW-DF2": {"lattice_longer_by_percent": 2.7, "binding": "Its Co is bonded to 4 Mo of the surface; 4 of its C are each bonded to 1 Mo of the surface. Within the adsorbate 8 Co–C bonds opened.", "bond_from_its_Co_to_Mo_ang": 2.4}}, "orbital_levels_from_the_vacuum_eV": {"about": "An empty level within 1.2 eV of the vacuum is left out.", "r²SCAN+rVV10": {"free_adsorbate": {"highest_filled": -3.04, "lowest_empty": -2.17}}}, "notes_on_the_results": {"doubts": ["It counts as whole, but has 5 Co–C bonds stretched by over 18%, and so has gone part of the way to a reaction."]}, "runs_below": "They are those on the slab with its adsorbate, and any that ran out of memory. The references' had like inputs, and are left out with their warnings. The first steps were stopped after six on purpose, which the DFT code can call a failure.", "run_times": ["relaxations with a learned potential, and not DFT (85 atoms): 23 s on one shared H100.", "search for poses with the learned potential PET-MAD-S 1.6.0 and D3, 2 runs (85 atoms): 776 to 1,218 s each on 16 vCPUs (AMD EPYC).", "r²SCAN+rVV10 first steps from several poses in the DFT code, 4 runs (85 atoms): 1,405 to 3,225 s each on 16 vCPUs (AMD EPYC, Intel Xeon).", "r²SCAN+rVV10 relaxation, 2 runs (85 atoms): 607 to 2,526 s each on 16 vCPUs (AMD EPYC).", "r²SCAN+rVV10 single point (85 atoms): 1,030 s on 16 vCPUs (AMD EPYC).", "r²SCAN+rVV10 single point (85 atoms): 402 s on 8 vCPUs (AMD EPYC).", "run in the DFT code that needed more memory: 310 s on 8 vCPUs (AMD EPYC).", "rev-vdW-DF2 relaxation (85 atoms): 306 s on 8 vCPUs (AMD EPYC).", "rev-vdW-DF2 single point (85 atoms): 140 s on 8 vCPUs (Intel Xeon).", "vdW-DF2 relaxation (85 atoms): 1,308 s on 8 vCPUs (AMD EPYC).", "vdW-DF2 single point (85 atoms): 91 s on 16 vCPUs (AMD EPYC)."]}